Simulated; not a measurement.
{"formula": "La2CoCu3As4", "space_group": "P-4m2", "property": "plasma frequency and Fermi velocity", "method": {"name": "r²SCAN", "program": "The DFT code and BoltzTraP2 26.3.1", "known_error": "In our tests on 28 metals, its plasma frequencies missed the measured ones by 13% in the median and were mostly too high, most of all in the magnets Fe and FeSn, at 1.7 and 2.6 times the measured."}, "notes": ["The sums over the Fermi surface are at 300 K, without spin–orbit coupling, averaged over magnetic domains. The plasma frequency is Drude's, unscreened. All electrons are taken to have one mean free path λ, which isn't calculated. Correlations that make electrons heavier are left out.", "These are the figures of the magnetic order that is given, and can change much with that order.", "The remaining notes are on the crystal's structure and ground state.", "r²SCAN puts the magnetic metals Cr, Fe and Co too low in energy beside many of their compounds, so one that has been made can seem unstable, most of all where that element is among its competing phases.", "r²SCAN can give a metal moments that are too large, or that the real one lacks, and can choose the wrong order."], "caution": "Some of these results are doubtful; see the notes after them.", "values": {"plasma_frequency_eV": 3.23, "rms_fermi_velocity_1e5_m_per_s": 4.48, "resistivity_times_mean_free_path_1e-16_ohm_m2": 28.0, "lowest_plasma_frequency_eV": 1.16, "highest_plasma_frequency_eV": 3.87, "resistivity_times_mean_free_path_along_best_axis_1e-16_ohm_m2": 20.4, "resistivity_times_mean_free_path_along_worst_axis_1e-16_ohm_m2": 111}, "structure": {"cell": {"a": 4.305, "c": 9.776}, "sites": [["La", "2g", 0, 0.5, 0.2445], ["Co", "1a", 0, 0, 0], ["Cu", "1b", 0.5, 0.5, 0], ["Cu", "2g", 0, 0.5, 0.6244], ["As", "1c", 0.5, 0.5, 0.5], ["As", "1d", 0, 0, 0.5], ["As", "2g", 0, 0.5, 0.8712]], "relaxed_in": "r²SCAN", "starting_structure": "a calculated one from the Alexandria database"}, "ground_state": {"method": "r²SCAN", "program": "dft", "energy_above_hull_meV_per_atom": 114, "magnetic_order": "antiferromagnetic"}, "notes_on_the_results": {"notes": ["The plasma frequency is 3.87 eV in the ab plane and 1.16 along c, with a root mean square of 3.23. On their own k-mesh, these sums have 0.36 states per eV and atom at the Fermi level.", "The resistivity times λ is 20.4 × 10⁻¹⁶ Ω m² in the ab plane and 111 along c, with a harmonic mean of 28.0.", "A check of the slopes at some points suggests that the interpolation makes the plasma frequency about 4% too low.", "The remaining notes are on the crystal's structure and ground state.", "In its magnetic order, a distortion shifts atoms by up to 0.01 Å, which is averaged out in the structure that is given."]}, "run_times": {"this_property": ["r²SCAN single point with band energies, 65 runs (20 atoms, 256 k-points, spin-polarised): from 3.0 min (bands at 370 k-points) to 12 min (bands at 363 k-points) on 16 vCPUs, summing to 7.8 h.", "BoltzTraP2, band interpolation and Boltzmann transport, 5 runs (20 atoms, 14 bands): from 7 s (45 irreducible k-points) to 25 s (1,793 irreducible k-points) on 4 vCPUs (AMD EPYC), summing to 59 s.", "BoltzTraP2, band interpolation and Boltzmann transport, 2 runs (20 atoms, 14 bands): 89 s (4,720 irreducible k-points) and 19 min (13,340 irreducible k-points) on 32 vCPUs (Intel Xeon).", "Together these used 135 vCPU-hours."]}}